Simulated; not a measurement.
{"formula": "MnPdAuIn", "space_group": "F-43m", "property": "relaxed structure and formation energy", "method": {"name": "r²SCAN", "program": "dft", "known_error": "On magnetic metals in our tests, it missed measured formation enthalpies by 0.08 eV per atom and volumes by 2% on average. Its competing phases and elements may have used any of our builds. Put on one zero, their energies agreed within 0.13 meV per atom in nine of ten, but about one magnetic run in fifty ended in another state."}, "notes": ["A learned potential took the relaxation's first steps, and DFT finished it. No distortion of lower symmetry was looked for, except any that an order of spins or orbitals brings, so the crystal may be unstable against one.", "The values with spin–orbit coupling rest on a further run, with no atom moved and the spins started along c. All the others leave it out.", "The hull is built from a list of measured and predicted phases of these elements, in the same method. Most of those were relaxed by a learned potential and then loosely by DFT, which in a few left the potential's cell as it was.", "In our tests the cohesive energies of 22 transition metals missed by 0.4 eV per atom on average, and a compound carries its elements' errors in proportion.", "The states at the Fermi level are averaged over about 0.1 eV.", "Our list of phases has no other structure of this formula, so none was compared.", "r²SCAN can give a metal moments that are too large, or that the real one lacks, and can choose the wrong order."], "values": {"formation_energy_eV_per_atom": -0.41, "energy_above_hull_meV_per_atom": 49, "cohesive_energy_eV_per_atom": 3.7, "band_gap_eV": 0.0, "states_at_fermi_level_per_eV_per_atom": 0.36, "unenhanced_sommerfeld_coefficient_mJ_per_K2_per_mol_of_atoms": 0.84, "density_g_per_cm3": 11.52, "volume_Å3_per_atom": 17.05, "magnetic_order": "ferromagnetic", "kind_of_order_is_decided_in_this_method": true, "net_moment_μB_per_formula_unit": 4.4, "formation_energy_with_spin_orbit_eV_per_atom": -0.417, "band_gap_with_spin_orbit_eV": 0.0, "states_at_fermi_level_with_spin_orbit_per_eV_per_atom": 0.36, "dimensions_of_bonding": 3, "is_polar": false, "nearest_neighbours_Å": {"Mn–Au": 2.81, "Mn–Pd": 2.81, "Pd–In": 2.81}, "neighbours": {"Mn": "4 Pd at 2.81 Å, 4 Au at 2.81 Å and 6 In at 3.24 Å", "Pd": "4 In at 2.81 Å, 4 Mn at 2.81 Å and 6 Au at 3.24 Å", "Au": "4 Mn at 2.81 Å, 4 In at 2.81 Å and 6 Pd at 3.24 Å", "In": "4 Pd at 2.81 Å, 4 Au at 2.81 Å and 6 Mn at 3.24 Å"}, "lowest_mixture_of_other_formulas": [{"formula": "Mn2Au3", "space_group": "I4/mmm", "share_of_atoms": 0.312, "formation_energy_eV_per_atom": -0.326, "structure_is_from": "Alexandria"}, {"formula": "Pd2In3", "space_group": "P-3m1", "share_of_atoms": 0.312, "formation_energy_eV_per_atom": -0.556, "structure_is_from": "the Materials Project"}, {"formula": "Pd2MnIn", "space_group": "Fm-3m", "share_of_atoms": 0.25, "formation_energy_eV_per_atom": -0.563, "structure_is_from": "the Materials Project"}, {"formula": "MnAu", "space_group": "P4/mmm", "share_of_atoms": 0.125, "formation_energy_eV_per_atom": -0.345, "structure_is_from": "the Materials Project"}], "energy_above_that_mixture_meV_per_atom": 49}, "structure": {"cell": {"a": 6.485}, "sites": [["Mn", "4a", 0, 0, 0], ["Pd", "4c", 0.25, 0.25, 0.25], ["Au", "4d", 0.75, 0.75, 0.75], ["In", "4b", 0.5, 0.5, 0.5]], "relaxed_in": "r²SCAN", "before_relaxation": {"source": "a calculated one from the Alexandria database", "space_group": "F-43m", "cell": {"a": 6.522}, "sites": [["Mn", "4a", 0, 0, 0], ["Pd", "4c", 0.25, 0.25, 0.25], ["Au", "4d", 0.75, 0.75, 0.75], ["In", "4b", 0.5, 0.5, 0.5]]}}, "notes_on_the_results": {"notes": ["The formation energy is relative to antiferromagnetic δ-Mn (lower in r²SCAN than its usual form), fcc Pd (ferromagnetic in r²SCAN, unlike the real metal; the moments lower that metal by about 10 meV per Pd atom), fcc Au and tetragonal In."]}, "run_times": {"relaxation_and_ground_state": ["The learned potential PET-OMat, first guess at the structure, which DFT may not use (4 atoms): 8 s on 4 vCPUs (Intel Xeon).", "r²SCAN single point, 6 runs (spin-polarised): from 6 s (4 atoms, 5×5×5 k-mesh) to 20 s (8 atoms, 432 k-points, light settings) on 4 vCPUs (AMD EPYC), summing to 68 s.", "r²SCAN single point, 4 runs (spin-polarised): from 12 s (8 atoms, 864 k-points) to 43 s (16 atoms, 1,024 k-points) on 16 vCPUs (AMD EPYC), summing to 92 s.", "r²SCAN relaxation (4 atoms, 8×8×8 k-mesh, spin-polarised, 4 steps): 11 s on 4 vCPUs (AMD EPYC).", "r²SCAN relaxation, 3 runs (spin-polarised): from 12 s (4 atoms, 15×15×15 k-mesh, 4 steps) to 17 s (4 atoms, 16×16×16 k-mesh, 4 steps) on 16 vCPUs (AMD EPYC), summing to 41 s.", "r²SCAN single point with band energies (4 atoms, 16×16×16 k-mesh, bands at 108 k-points, spin-polarised): 31 s on 4 vCPUs (AMD EPYC).", "r²SCAN single point with density of states (4 atoms, 2,000 k-points, spin-polarised): 15 s on 4 vCPUs (AMD EPYC).", "r²SCAN+SOC single point with density of states (4 atoms, 2,000 k-points): 35 s on 16 vCPUs (AMD EPYC).", "Together these used 54 vCPU-minutes."]}}